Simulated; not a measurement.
{"subject": "A step of wet etching: the Si–N bond of Si(NH₂)₂(OH)–NHSiH₃, attacked in water by F⁻, with 3 further water molecules", "context": "The cluster is a free molecule that stands for one site of silicon nitride, with no lattice to hold it. The etchant is met in ammonium fluoride and buffered HF. Clusters and etchants are crossed systematically, so this needn't be a workable etch, and one step's rate isn't a film's etch rate.", "cluster_smiles": "N[Si:1](N)(O)[NH:2][SiH3]", "etchant_smiles": "[F-:3]", "numbered_atoms": "1 is the centre, 2 leaves it, and 3 or an atom like it attacks. Protons on N, O, S and halogens are free to move, so the names are of the starting forms.", "total_charge": -1, "method": {"search": "A learned potential (OrbMol-v2), with a correction for the solvent that we fitted to DFT, searched at random for the complexes, intermediates and saddles, with protons passing directly or by way of the other molecules. It kept only paths on which the named etchant breaks the named bond, though a water may bind the centre too, and which leave the cluster's other bonds whole. So an attack by another of the molecules, on another bond or on a capping group may be faster. Most of that search ran on a quicker network that we taught to copy the potential, which then refined the lowest. All structures are closed shells, so no path by way of radicals, or of the solid's own electrons and holes, was searched.", "structures_and_vibrations": "B3LYP-D4 in PySCF, in a C-PCM continuum of water with SMD's radii (but at least 2 Å for metals), then converged the lowest candidates, followed each saddle downhill to both its ends by relaxations in short steps, and gave the vibrations, by differences of its forces. Its basis is def2-SVP on H to F, and def2-TZVP on heavier atoms without the main groups' f functions, with diffuse functions on N, chalcogens and halogens. Every structure, vibration and energy here is from DFT or beyond. ", "energies": "Final energies are single points by PySCF, in the def2-TZVPD basis with density fitting, in SMD's continuum of water at 25 °C, with SMD18's radii for Br and I and at least 2 Å for each metal. Elements past Kr have def2's scalar-relativistic core potentials, and there is no other relativity, no spin–orbit coupling and no counterpoise correction. The second continuum is C-PCM, with 1.2 times the van der Waals radii (1.32 Å for H, and at least 2.4 Å for metals) and no surface tensions. The values in a vacuum are on the same structures. There most ions with two or more negative charges don't bind their last electrons, which only the basis holds in. CCSD(T) is a composite estimate of its basis limit in a vacuum, with ωB97M-V's solvation energy added: Hartree–Fock in quadruple zeta, MP2's correlation extrapolated from triple and quadruple zeta (both by PySCF), and Psi4's DLPNO-CCSD(T) less its local MP2 in triple zeta, with its normal cut-offs, but for a tight one on pairs and looser ones on triples. The bases are jun-cc-pV(n+d)Z for H, B to F and Al to Cl, cc-pwCVnZ for the d block, and aug-cc-pwCVnZ less its highest diffuse shell for the heavier p block, with core potentials from Cu on. The d block's outer cores and the heavier p block's d shells are correlated, and other cores are frozen. On 14 small reactions of ours, the local approximation was 0.014 eV (0.6% of their mean size) from canonical CCSD(T) on average, and at most 0.04 eV (3%), and bound every complex a little too weakly.", "charges_and_bond_orders": "Charges, Wiberg's bond orders (both in intrinsic atomic orbitals) and frontier levels are ωB97M-V's in SMD. Atoms are numbered by their lines in that point's own structure, and angles are in degrees.", "free_energies": "A free energy adds to each method's energy the zero-point and thermal terms of a rigid rotor and harmonic oscillator, with Grimme's free-rotor entropy for soft modes, at 1 mol/L. Each state is the lowest arrangement that was found for it, with no symmetry number or entropy of conformers, so values are for one bond. Changes of conformer and of hydrogen bonds, the moves of protons away from an intermediate's centre or within the reactants' and products' complexes, and a metal's uptake of water are all taken to be fast.", "barriers_and_rates": "The barrier is the largest rise in free energy along the path, from the separate reactants, their complex, or any intermediate that is reached before that rise's top. B3LYP-D4, with estimated thermal terms, judges which minima off the path are so reached. But where such a minimum seemed deep enough to raise the barrier, and its way in lay within about 30 kJ/mol of that top, ωB97M-V at 25 °C settles it for all methods. Every method's barrier is along the path that is lowest by ωB97M-V, which needn't be its own lowest. Rates are Eyring's, with no tunnelling or recrossing. The continuum is that of pure water at 25 °C at every temperature, which is a rough stand-in for a hot or concentrated bath, and its own entropy is counted in the energy. Bringing molecules together costs a gas's entropy here, so a barrier from the separate reactants probably grows too fast with temperature, by roughly 15 kJ/mol in 100 K, and these rates give no reliable activation energy."}, "known_errors": "These calculations missed their check against measurements, in every method. On 31 measured rates of molecules in water, ωB97M-V's barriers are 13 kJ/mol (17%) off on average, which is over a hundredfold in rate. It orders 49 of 53 clearly different pairs of molecules' rates rightly, but its differences are about as far off as the measured ones are large. Against 19 etch rates of Si, Ge and their compounds, each taken as one site's barrier, it's 27 kJ/mol (30%) off, and orders only 16 of 21 clear pairs rightly, so it doesn't predict selectivities. Its 22 activation energies are 30 kJ/mol (51%) too low on average. No molecule tested an oxidation, fluoride's attack on Si, or any bond of Si or Ge but Si–O, and nothing tested HfO₂, ZrO₂, a low-k film or any III–V compound but AlN. For Si–N bonds, ωB97M-V's barriers are 38 kJ/mol (40%) too low on average against six etch rates of silicon nitride, and they wrongly make it faster than silica in dilute HF. In our own tests, three new searches in place of the one, with an earlier and less thorough way of following them up, moved 102 barriers by 4 kJ/mol (6%) on average, 13 of them by over 10, and by at most 26. Converging and vibrating the structures again in a triple-zeta basis on every atom moved 21 smaller cases' barriers by 1.2 kJ/mol (1.4%) on average, and by at most 4. The forces leave out the grid's response. Adding it, on a finer grid, moved 34 structures' free energies by 0.3 kJ/mol on average (0.4% of a typical barrier), and by at most 3.", "separate_reactants": {"about": "The zero of every level is the cluster alone at 1 mol/L, and the etchant together with its waters at 1 mol/L, each in the continuum.", "cluster": {"centre": "Si2", "centre's_charge": 1.8, "centre's_neighbours": [{"atoms": "Si2–N5", "group": "NH(Si), which leaves", "length_ang": 1.723, "bond_order": 0.75, "charge": -1.21, "hydrogen_bonds_accepted": 0}, {"atoms": "Si2–N1", "group": "NH₂", "length_ang": 1.705, "bond_order": 0.84, "charge": -1.05, "hydrogen_bonds_accepted": 0, "angle_from_the_leaving_atom": 107}, {"atoms": "Si2–N3", "group": "NH₂", "length_ang": 1.713, "bond_order": 0.81, "charge": -1.06, "hydrogen_bonds_accepted": 0, "angle_from_the_leaving_atom": 121}, {"atoms": "Si2–O4", "group": "OH", "length_ang": 1.667, "bond_order": 0.7, "charge": -0.92, "hydrogen_bonds_accepted": 0, "angle_from_the_leaving_atom": 100}], "highest_filled_eV": -9.376, "lowest_empty_eV": 0.776}, "etchant_with_its_waters": {"molecules": "F⁻ + 3 H₂O", "highest_filled_eV": -11.043, "imaginary_modes_counted_as_real_per_cm": ["44i"]}}, "mechanism": "associative: the centre takes a new group, and the bond breaks afterwards", "lowest_path_found": [{"point": "the reactants' complex", "molecules": "Si₂H₉N₃O + F⁻ + 3 H₂O", "free_energy_at_25_C_kJ_per_mol": {"ωB97M-V": 28.4, "PBE0-D3(BJ)": 20.0, "r²SCAN-D4": 16.3, "LC-ωPBE-D3(BJ)": 30.7, "CCSD(T)": 32.5, "ωB97M-V in C-PCM": 28.7}, "energy_without_thermal_terms_by_ωB97M-V_kJ_per_mol": -50.9, "centre": "Si2", "centre's_charge": 1.8, "centre's_neighbours": [{"atoms": "Si2–N5", "group": "NH(Si), which leaves", "length_ang": 1.725, "bond_order": 0.76, "charge": -1.2, "hydrogen_bonds_accepted": 0}, {"atoms": "Si2–N1", "group": "NH₂", "length_ang": 1.739, "bond_order": 0.74, "charge": -1.03, "hydrogen_bonds_accepted": 1, "angle_from_the_leaving_atom": 116}, {"atoms": "Si2–N3", "group": "NH₂", "length_ang": 1.729, "bond_order": 0.76, "charge": -1.03, "hydrogen_bonds_accepted": 1, "angle_from_the_leaving_atom": 109}, {"atoms": "Si2–O4", "group": "OH", "length_ang": 1.632, "bond_order": 0.8, "charge": -0.95, "hydrogen_bonds_accepted": 0, "angle_from_the_leaving_atom": 105}]}, {"point": "saddle 1", "what": "Between the two ends of its descents, Si2–F7 forms.", "unstable_mode_per_cm": "79i", "that_mode_mostly_changes": ["Si2–F7"], "free_energy_at_25_C_kJ_per_mol": {"ωB97M-V": 49.3, "PBE0-D3(BJ)": 54.7, "r²SCAN-D4": 45.7, "LC-ωPBE-D3(BJ)": 57.4, "CCSD(T)": 56.2, "ωB97M-V in C-PCM": 53.3}, "energy_without_thermal_terms_by_ωB97M-V_kJ_per_mol": -22.5, "centre": "Si2", "centre's_charge": 1.79, "centre's_neighbours": [{"atoms": "Si2–N5", "group": "NH(Si), which leaves", "length_ang": 1.725, "bond_order": 0.76, "charge": -1.19, "hydrogen_bonds_accepted": 0}, {"atoms": "Si2–N1", "group": "NH₂", "length_ang": 1.748, "bond_order": 0.72, "charge": -1.01, "hydrogen_bonds_accepted": 1, "angle_from_the_leaving_atom": 115}, {"atoms": "Si2–N3", "group": "NH₂", "length_ang": 1.725, "bond_order": 0.79, "charge": -1.06, "hydrogen_bonds_accepted": 0, "angle_from_the_leaving_atom": 114}, {"atoms": "Si2–O4", "group": "OH", "length_ang": 1.686, "bond_order": 0.69, "charge": -0.94, "hydrogen_bonds_accepted": 0, "angle_from_the_leaving_atom": 104}, {"atoms": "Si2–F7", "group": "F", "length_ang": 2.452, "bond_order": 0.12, "charge": -0.66, "hydrogen_bonds_accepted": 2, "angle_from_the_leaving_atom": 75}]}, {"point": "intermediate 1", "what": "an adduct", "molecules": "Si₂H₉N₃OF⁻ + 3 H₂O", "free_energy_at_25_C_kJ_per_mol": {"ωB97M-V": 36.9, "PBE0-D3(BJ)": 36.2, "r²SCAN-D4": 27.6, "LC-ωPBE-D3(BJ)": 44.5, "CCSD(T)": 37.7, "ωB97M-V in C-PCM": 33.9}, "energy_without_thermal_terms_by_ωB97M-V_kJ_per_mol": -50.8, "centre": "Si2", "centre's_charge": 1.78, "centre's_neighbours": [{"atoms": "Si2–N5", "group": "NH(Si), which leaves", "length_ang": 1.755, "bond_order": 0.72, "charge": -1.18, "hydrogen_bonds_accepted": 0}, {"atoms": "Si2–N1", "group": "NH₂", "length_ang": 1.775, "bond_order": 0.7, "charge": -0.99, "hydrogen_bonds_accepted": 1, "angle_from_the_leaving_atom": 119}, {"atoms": "Si2–N3", "group": "NH₂", "length_ang": 1.765, "bond_order": 0.71, "charge": -1.0, "hydrogen_bonds_accepted": 1, "angle_from_the_leaving_atom": 121}, {"atoms": "Si2–O4", "group": "OH", "length_ang": 1.783, "bond_order": 0.54, "charge": -0.92, "hydrogen_bonds_accepted": 1, "angle_from_the_leaving_atom": 94}, {"atoms": "Si2–F7", "group": "F", "length_ang": 1.783, "bond_order": 0.42, "charge": -0.67, "hydrogen_bonds_accepted": 0, "angle_from_the_leaving_atom": 88}]}, {"point": "saddle 2", "what": "Between the two ends of its descents, H23 moves from O9 to N5.", "unstable_mode_per_cm": "692i", "that_mode_mostly_changes": ["O9–H23", "N5–H23"], "free_energy_at_25_C_kJ_per_mol": {"ωB97M-V": 71.6, "PBE0-D3(BJ)": 66.9, "r²SCAN-D4": 54.9, "LC-ωPBE-D3(BJ)": 74.2, "CCSD(T)": 75.2, "ωB97M-V in C-PCM": 74.9}, "energy_without_thermal_terms_by_ωB97M-V_kJ_per_mol": -6.4, "centre": "Si2", "centre's_charge": 1.79, "centre's_neighbours": [{"atoms": "Si2–N5", "group": "NH₂(Si), which leaves", "length_ang": 1.94, "bond_order": 0.47, "charge": -1.03, "hydrogen_bonds_accepted": 0}, {"atoms": "Si2–N1", "group": "NH₂", "length_ang": 1.757, "bond_order": 0.72, "charge": -1.01, "hydrogen_bonds_accepted": 1, "angle_from_the_leaving_atom": 92}, {"atoms": "Si2–N3", "group": "NH₂", "length_ang": 1.726, "bond_order": 0.8, "charge": -1.04, "hydrogen_bonds_accepted": 0, "angle_from_the_leaving_atom": 92}, {"atoms": "Si2–O4", "group": "OH", "length_ang": 1.705, "bond_order": 0.64, "charge": -0.89, "hydrogen_bonds_accepted": 1, "angle_from_the_leaving_atom": 86}, {"atoms": "Si2–F7", "group": "F", "length_ang": 1.743, "bond_order": 0.47, "charge": -0.67, "hydrogen_bonds_accepted": 0, "angle_from_the_leaving_atom": 176}], "other_changing_bonds": [{"atoms": "N5–H23", "length_ang": 1.202, "bond_order": 0.53}, {"atoms": "O9–H23", "length_ang": 1.343, "bond_order": 0.33}]}, {"point": "intermediate 2", "what": "an adduct", "molecules": "Si₂H₁₀N₃OF + OH⁻ + 2 H₂O", "free_energy_at_25_C_kJ_per_mol": {"ωB97M-V": 63.3, "PBE0-D3(BJ)": 64.5, "r²SCAN-D4": 53.1, "LC-ωPBE-D3(BJ)": 69.2, "CCSD(T)": 67.3, "ωB97M-V in C-PCM": 69.0}, "energy_without_thermal_terms_by_ωB97M-V_kJ_per_mol": -18.4, "centre": "Si2", "centre's_charge": 1.81, "centre's_neighbours": [{"atoms": "Si2–N5", "group": "NH₂(Si), which leaves", "length_ang": 2.163, "bond_order": 0.31, "charge": -0.95, "hydrogen_bonds_accepted": 0}, {"atoms": "Si2–N1", "group": "NH₂", "length_ang": 1.75, "bond_order": 0.73, "charge": -1.03, "hydrogen_bonds_accepted": 1, "angle_from_the_leaving_atom": 86}, {"atoms": "Si2–N3", "group": "NH₂", "length_ang": 1.728, "bond_order": 0.79, "charge": -1.04, "hydrogen_bonds_accepted": 0, "angle_from_the_leaving_atom": 86}, {"atoms": "Si2–O4", "group": "OH", "length_ang": 1.654, "bond_order": 0.74, "charge": -0.97, "hydrogen_bonds_accepted": 0, "angle_from_the_leaving_atom": 88}, {"atoms": "Si2–F7", "group": "F", "length_ang": 1.701, "bond_order": 0.5, "charge": -0.65, "hydrogen_bonds_accepted": 0, "angle_from_the_leaving_atom": 179}]}, {"point": "saddle 3", "what": "Between the two ends of its descents, Si2–N5 breaks and H20 moves from O4 to O9.", "unstable_mode_per_cm": "162i", "that_mode_mostly_changes": ["Si2–N5"], "free_energy_at_25_C_kJ_per_mol": {"ωB97M-V": 67.6, "PBE0-D3(BJ)": 68.5, "r²SCAN-D4": 57.9, "LC-ωPBE-D3(BJ)": 76.1, "CCSD(T)": 73.2, "ωB97M-V in C-PCM": 70.3}, "energy_without_thermal_terms_by_ωB97M-V_kJ_per_mol": -7.6, "centre": "Si2", "centre's_charge": 1.82, "centre's_neighbours": [{"atoms": "Si2–N5", "group": "NH₂(Si), which leaves", "length_ang": 2.402, "bond_order": 0.2, "charge": -0.98, "hydrogen_bonds_accepted": 0}, {"atoms": "Si2–N1", "group": "NH₂", "length_ang": 1.711, "bond_order": 0.82, "charge": -1.05, "hydrogen_bonds_accepted": 0, "angle_from_the_leaving_atom": 84}, {"atoms": "Si2–N3", "group": "NH₂", "length_ang": 1.741, "bond_order": 0.75, "charge": -1.02, "hydrogen_bonds_accepted": 1, "angle_from_the_leaving_atom": 83}, {"atoms": "Si2–O4", "group": "OH", "length_ang": 1.634, "bond_order": 0.77, "charge": -0.96, "hydrogen_bonds_accepted": 0, "angle_from_the_leaving_atom": 83}, {"atoms": "Si2–F7", "group": "F", "length_ang": 1.693, "bond_order": 0.51, "charge": -0.62, "hydrogen_bonds_accepted": 1, "angle_from_the_leaving_atom": 177}], "other_changing_bonds": [{"atoms": "O4–H20", "length_ang": 1.038, "bond_order": 0.63}, {"atoms": "O9–H20", "length_ang": 1.511, "bond_order": 0.22}], "other_imaginary_modes_counted_as_real_per_cm": ["13i"]}, {"point": "the products' complex", "molecules": "SiH₄N₂OF⁻ + SiH₅N + 3 H₂O", "free_energy_at_25_C_kJ_per_mol": {"ωB97M-V": 13.5, "PBE0-D3(BJ)": 11.4, "r²SCAN-D4": 3.0, "LC-ωPBE-D3(BJ)": 20.8, "CCSD(T)": 15.5, "ωB97M-V in C-PCM": 15.9}, "energy_without_thermal_terms_by_ωB97M-V_kJ_per_mol": -57.7, "centre": "Si2", "centre's_charge": 1.84, "centre's_neighbours": [{"atoms": "Si2–N5", "group": "NH₂(Si), which leaves", "length_ang": 3.624, "bond_order": 0, "charge": -1.01, "hydrogen_bonds_accepted": 1}, {"atoms": "Si2–N1", "group": "NH₂", "length_ang": 1.739, "bond_order": 0.74, "charge": -1.03, "hydrogen_bonds_accepted": 1}, {"atoms": "Si2–N3", "group": "NH₂", "length_ang": 1.711, "bond_order": 0.79, "charge": -1.06, "hydrogen_bonds_accepted": 0}, {"atoms": "Si2–O4", "group": "O", "length_ang": 1.584, "bond_order": 0.97, "charge": -1.08, "hydrogen_bonds_accepted": 3}, {"atoms": "Si2–F7", "group": "F", "length_ang": 1.657, "bond_order": 0.57, "charge": -0.61, "hydrogen_bonds_accepted": 0}]}], "barrier": {"at_25_C_kJ_per_mol": {"ωB97M-V": 71.6, "PBE0-D3(BJ)": 68.5, "r²SCAN-D4": 57.9, "LC-ωPBE-D3(BJ)": 76.1, "CCSD(T)": 75.2, "ωB97M-V in C-PCM": 74.9}, "range_over_the_methods_kJ_per_mol": 18.2, "that_range_as_percent_of_ωB97M-V's_barrier": 25, "by_ωB97M-V_it_runs": "from the separate reactants to saddle 2", "its_parts_by_ωB97M-V_kJ_per_mol": {"energy_in_a_vacuum": -45.9, "the_continuum": 39.5, "zero_point_energy": 11.7, "thermal_enthalpy": -9.2, "minus_T_times_entropy": 75.5}, "the_same_rise_by_the_structures'_B3LYP-D4_kJ_per_mol": 85.8}, "rates": [{"celsius": 25, "barrier_by_ωB97M-V_kJ_per_mol": 71.6, "log10_of_the_rate_per_second_with_1_mol_per_L_of_etchant": {"ωB97M-V": 0.2, "PBE0-D3(BJ)": 0.8, "r²SCAN-D4": 2.7, "LC-ωPBE-D3(BJ)": -0.5, "CCSD(T)": -0.4, "ωB97M-V in C-PCM": -0.3}, "log10_of_the_dilute_rate_constant_from_the_separate_reactants_by_ωB97M-V_L_per_mol_s": 0.2}, {"celsius": 80, "barrier_by_ωB97M-V_kJ_per_mol": 84.7, "log10_of_the_rate_per_second_with_1_mol_per_L_of_etchant": {"ωB97M-V": 0.3, "PBE0-D3(BJ)": 0.9, "r²SCAN-D4": 2.5, "LC-ωPBE-D3(BJ)": -0.2, "CCSD(T)": -0.2, "ωB97M-V in C-PCM": -0.1}}], "another_path": {"mechanism": "associative: the centre takes a new group, and the bond breaks afterwards", "points": ["the reactants' complex", "saddle 1", "intermediate 1", {"point": "saddle 4", "what": "Between the two ends of its descents, Si2–N5 breaks, H15 moves from O4 to O10 and H24 moves from O10 to N5.", "unstable_mode_per_cm": "925i", "that_mode_mostly_changes": ["O10–H24", "N5–H24"], "free_energy_at_25_C_kJ_per_mol": {"ωB97M-V": 78.5, "PBE0-D3(BJ)": 70.2, "r²SCAN-D4": 61.1, "LC-ωPBE-D3(BJ)": 79.6, "CCSD(T)": 79.5, "ωB97M-V in C-PCM": 81.4}, "energy_without_thermal_terms_by_ωB97M-V_kJ_per_mol": 7.6, "centre": "Si2", "centre's_charge": 1.79, "centre's_neighbours": [{"atoms": "Si2–N5", "group": "NH₂(Si), which leaves", "length_ang": 1.99, "bond_order": 0.44, "charge": -1.05, "hydrogen_bonds_accepted": 0}, {"atoms": "Si2–N1", "group": "NH₂", "length_ang": 1.749, "bond_order": 0.75, "charge": -1.01, "hydrogen_bonds_accepted": 1, "angle_from_the_leaving_atom": 91}, {"atoms": "Si2–N3", "group": "NH₂", "length_ang": 1.757, "bond_order": 0.73, "charge": -1.0, "hydrogen_bonds_accepted": 1, "angle_from_the_leaving_atom": 89}, {"atoms": "Si2–O4", "group": "OH", "length_ang": 1.683, "bond_order": 0.7, "charge": -0.95, "hydrogen_bonds_accepted": 0, "angle_from_the_leaving_atom": 89}, {"atoms": "Si2–F7", "group": "F", "length_ang": 1.731, "bond_order": 0.47, "charge": -0.67, "hydrogen_bonds_accepted": 0, "angle_from_the_leaving_atom": 178}], "other_changing_bonds": [{"atoms": "N5–H24", "length_ang": 1.231, "bond_order": 0.49}, {"atoms": "O10–H24", "length_ang": 1.293, "bond_order": 0.36}]}, "the products' complex"], "barrier_at_25_C_kJ_per_mol": {"ωB97M-V": 78.5, "PBE0-D3(BJ)": 70.2, "r²SCAN-D4": 61.1, "LC-ωPBE-D3(BJ)": 79.6, "CCSD(T)": 79.5, "ωB97M-V in C-PCM": 81.4}}, "other_minima": [{"point": "intermediate 3", "what": "an adduct", "molecules": "Si₂H₉N₃OF⁻ + 3 H₂O", "free_energy_at_25_C_kJ_per_mol": {"ωB97M-V": 28.8, "PBE0-D3(BJ)": 27.5, "r²SCAN-D4": 16.4, "LC-ωPBE-D3(BJ)": 33.8, "CCSD(T)": 31.1, "ωB97M-V in C-PCM": 35.3}, "energy_without_thermal_terms_by_ωB97M-V_kJ_per_mol": -49.7, "centre": "Si2", "centre's_charge": 1.78, "centre's_neighbours": [{"atoms": "Si2–N5", "group": "NH(Si), which leaves", "length_ang": 1.751, "bond_order": 0.71, "charge": -1.19, "hydrogen_bonds_accepted": 0}, {"atoms": "Si2–N1", "group": "NH₂", "length_ang": 1.765, "bond_order": 0.71, "charge": -1.01, "hydrogen_bonds_accepted": 1, "angle_from_the_leaving_atom": 120}, {"atoms": "Si2–N3", "group": "NH₃", "length_ang": 2.12, "bond_order": 0.33, "charge": -0.77, "hydrogen_bonds_accepted": 0, "angle_from_the_leaving_atom": 87}, {"atoms": "Si2–O4", "group": "O", "length_ang": 1.615, "bond_order": 0.89, "charge": -1.09, "hydrogen_bonds_accepted": 2, "angle_from_the_leaving_atom": 120}, {"atoms": "Si2–F7", "group": "F", "length_ang": 1.741, "bond_order": 0.46, "charge": -0.65, "hydrogen_bonds_accepted": 0, "angle_from_the_leaving_atom": 90}]}], "net_reaction": {"about": "That bond's reaction with the neutral reagent, between separate molecules in the continuum with no explicit water, each at 1 mol/L but for water, which is pure. Against eight measured equilibria, ωB97M-V's net reactions are 28 kJ/mol (109%) too favourable for the four in which HF replaces a borate's OH, and 6 (47%) off on average for the rest. Against the NBS tables (Wagman et al., J. Phys. Chem. Ref. Data 11, Suppl. 2, 1982), ωB97M-V in SMD hydrates a lone HF 14 kJ/mol (43%) too weakly, and a water 4 kJ/mol (16%) too strongly, which by itself makes the side with HF too high.", "smiles": "F + N[Si](N)(O)N[SiH3] >> N[SiH3] + N[Si](N)(O)F", "free_energy_at_25_C_kJ_per_mol": {"ωB97M-V": -82.7, "PBE0-D3(BJ)": -78.6, "r²SCAN-D4": -87.0, "LC-ωPBE-D3(BJ)": -78.6, "CCSD(T)": -80.7, "ωB97M-V in C-PCM": -83.0}, "energy_without_thermal_terms_by_ωB97M-V_kJ_per_mol": -74.8}, "other_saddles_or_held_points": {"about": "These are the structures' own B3LYP-D4 energies, with no thermal terms, above the reactants' complex. None is on the paths above.", "list": [{"between": ["the reactants' complex", "intermediate 3"], "is_a_saddle": true, "energy_kJ_per_mol": 59.0, "changing_bonds_ang": ["Si–F 2.49"]}, {"between": ["the products' complex", "a side reaction's product"], "is_a_saddle": true, "energy_kJ_per_mol": 61.6, "changing_bonds_ang": ["Si–N 2.23", "O–Si 2.64"]}, {"between": ["intermediate 3", "an adduct"], "is_a_saddle": true, "energy_kJ_per_mol": 73.3, "changing_bonds_ang": ["N–H 1.20", "O–H 1.35"]}, {"between": ["the products' complex", "an adduct"], "is_a_saddle": true, "energy_kJ_per_mol": 78.6, "changing_bonds_ang": ["Si–N 2.40"]}]}, "starts_in_the_search": 9461, "series": ["Si–NHSiH₃, with NH₂ or OH on the centre, in which what changes is the number of OH groups on the centre", "Si(NH₂)₂(OH)–NHSiH₃ with each etchant"], "structures_ang": {"the separate cluster": ["N -0.468 0.579 2.081", "Si -0.015 0.574 0.437", "N 1.290 1.677 0.331", "O -1.118 1.071 -0.710", "N 0.180 -1.072 -0.034", "Si -0.251 -1.839 -1.521", "H -0.494 1.441 2.620", "H -1.112 -0.114 2.453", "H 1.650 1.953 -0.581", "H 2.042 1.643 1.017", "H -1.260 2.024 -0.802", "H 0.674 -1.667 0.631", "H -1.722 -1.955 -1.709", "H 0.326 -3.207 -1.509", "H 0.279 -1.109 -2.703"], "the reactants' complex": ["N -1.443 0.467 -0.222", "Si -0.248 -0.788 -0.364", "N 1.121 0.015 -1.051", "O 0.021 -1.411 1.120", "N -0.670 -2.139 -1.350", "Si -0.453 -2.352 -3.051", "F 0.977 -0.034 3.011", "O -0.266 2.817 0.863", "O 2.223 1.462 1.228", "O -0.853 1.801 3.476", "H -2.211 0.262 0.418", "H -1.848 0.798 -1.100", "H 0.956 0.860 -1.597", "H 1.848 -0.543 -1.497", "H 0.382 -0.842 1.876", "H -1.157 -2.900 -0.874", "H -0.716 -1.080 -3.773", "H -1.398 -3.393 -3.525", "H 0.925 -2.780 -3.419", "H -0.705 2.023 0.457", "H 0.660 2.513 0.990", "H 1.976 0.947 0.424", "H 1.835 0.924 1.967", "H -0.178 1.082 3.367", "H -0.776 2.290 2.629"], "saddle 1": ["N -1.302 -1.234 -0.684", "Si -1.275 0.496 -0.435", "N -1.887 1.140 1.044", "O -2.467 0.902 -1.555", "N 0.138 1.293 -1.018", "Si 1.697 1.519 -0.315", "F 0.520 -0.218 1.074", "O 1.780 -2.410 0.323", "O 0.651 0.445 3.568", "O 0.725 -2.087 -2.351", "H -2.210 -1.590 -0.985", "H -0.992 -1.778 0.120", "H -2.890 1.050 1.198", "H -1.382 0.939 1.903", "H -2.677 1.844 -1.622", "H -0.013 1.818 -1.879", "H 2.329 2.552 -1.201", "H 2.636 0.372 -0.369", "H 1.720 2.123 1.040", "H 1.556 -2.418 -0.629", "H 1.332 -1.586 0.645", "H 0.304 -0.314 4.058", "H 0.606 0.171 2.609", "H 1.151 -1.300 -2.721", "H -0.050 -1.730 -1.818"], "intermediate 1": ["N -1.435 -0.032 -0.365", "Si 0.319 -0.277 -0.480", "N 1.369 0.458 0.734", "O 0.270 -1.764 0.503", "N 0.976 -1.074 -1.898", "Si 1.334 -0.347 -3.411", "F 0.389 1.254 -1.391", "O -0.048 1.413 2.936", "O -0.514 -1.398 3.101", "O -2.418 1.721 1.514", "H -1.982 -0.869 -0.161", "H -1.845 0.428 -1.178", "H 1.959 -0.195 1.248", "H 1.946 1.227 0.398", "H -0.275 -2.462 0.116", "H 1.182 -2.067 -1.815", "H 2.403 0.690 -3.367", "H 0.161 0.274 -4.086", "H 1.828 -1.425 -4.316", "H 0.479 1.128 2.133", "H -0.923 1.643 2.549", "H -0.247 -1.564 2.161", "H -0.397 -0.428 3.195", "H -2.034 1.091 0.822", "H -2.499 2.572 1.057"], "saddle 2": ["N -0.274 1.284 1.406", "Si -0.856 0.969 -0.221", "N -2.529 0.918 -0.646", "O 0.332 0.702 -1.415", "N -0.810 -0.948 0.076", "Si -0.841 -2.018 -1.334", "F -0.816 2.678 -0.560", "O 2.522 1.726 1.331", "O 1.250 -1.737 1.341", "O 2.718 -0.476 -0.462", "H -0.564 2.177 1.802", "H -0.394 0.556 2.108", "H -3.127 0.106 -0.538", "H -3.058 1.767 -0.820", "H 0.560 1.510 -1.897", "H -1.584 -1.191 0.703", "H -1.444 -3.310 -0.916", "H 0.541 -2.267 -1.794", "H -1.648 -1.468 -2.447", "H 2.795 1.014 0.715", "H 1.537 1.591 1.380", "H 1.321 -1.242 2.170", "H 0.162 -1.276 0.703", "H 1.966 -0.059 -0.934", "H 2.242 -1.007 0.251"], "intermediate 2": ["N -0.776 2.123 0.620", "Si -0.826 1.287 -0.916", "N -2.261 0.635 -1.623", "O 0.646 0.860 -1.538", "N -0.755 -0.529 0.255", "Si -0.778 -2.081 -0.624", "F -0.916 2.718 -1.832", "O 1.937 1.712 1.533", "O 2.212 -0.509 0.030", "O 2.032 -2.010 2.157", "H -1.031 3.110 0.580", "H -1.235 1.702 1.425", "H -2.843 -0.057 -1.161", "H -2.831 1.252 -2.197", "H 1.268 0.295 -0.966", "H -1.508 -0.501 0.951", "H -0.147 -3.136 0.204", "H -0.063 -1.953 -1.906", "H -2.200 -2.421 -0.850", "H 2.125 0.888 0.997", "H 1.022 1.953 1.249", "H 3.093 -0.604 -0.358", "H 0.120 -0.453 0.785", "H 2.113 -1.452 1.311", "H 1.602 -2.829 1.873"], "saddle 3": ["N -0.333 2.611 0.173", "Si -0.293 0.936 0.522", "N -1.711 -0.053 0.726", "O 1.077 0.164 0.078", "N -0.845 0.701 -1.804", "Si 0.606 0.705 -2.808", "F 0.002 1.111 2.180", "O -0.894 -2.781 0.257", "O 1.590 -2.164 0.978", "O 1.353 -1.129 3.390", "H -0.364 3.272 0.945", "H -0.717 3.007 -0.677", "H -2.464 0.034 0.046", "H -2.113 -0.024 1.662", "H 0.075 -2.670 0.480", "H -1.323 -0.203 -1.853", "H 1.513 1.792 -2.384", "H 1.255 -0.619 -2.720", "H 0.241 0.951 -4.230", "H 1.292 -0.787 0.431", "H -1.246 -1.870 0.411", "H 2.428 -2.507 0.636", "H -1.538 1.402 -2.082", "H 1.509 -1.576 2.499", "H 0.900 -0.303 3.144"], "the products' complex": ["N -0.817 1.679 1.556", "Si -0.108 0.114 1.826", "N -1.264 -1.036 1.307", "O 1.308 -0.090 1.148", "N 0.227 -0.346 -1.753", "Si -1.242 -1.212 -2.067", "F 0.082 -0.005 3.468", "O 2.407 2.036 -0.041", "O -0.293 2.407 -1.157", "O 2.090 -2.529 0.483", "H -0.385 2.453 2.065", "H -1.826 1.737 1.701", "H -2.223 -1.000 1.647", "H -0.972 -2.002 1.174", "H 2.040 1.232 0.428", "H 0.979 -0.490 -2.427", "H -1.308 -2.583 -1.492", "H -2.421 -0.452 -1.588", "H -1.335 -1.336 -3.546", "H 1.789 -1.604 0.735", "H 1.625 2.369 -0.522", "H -0.140 1.507 -1.536", "H 0.618 -0.371 -0.804", "H 1.701 -2.680 -0.391", "H -0.532 2.202 -0.215"], "saddle 4": ["N 0.108 -2.035 0.013", "Si 0.850 -0.534 0.516", "N 2.156 0.309 -0.304", "O 0.260 0.174 1.924", "N -0.466 0.519 -0.543", "Si -0.915 0.182 -2.206", "F 2.015 -1.403 1.456", "O 2.472 2.770 1.021", "O -2.448 -2.092 1.397", "O -2.354 0.599 1.114", "H -0.399 -2.120 -0.865", "H 0.652 -2.881 0.168", "H 2.006 0.644 -1.254", "H 3.071 -0.135 -0.249", "H -0.656 0.517 1.848", "H -0.129 1.487 -0.490", "H 0.281 0.034 -3.074", "H -1.686 -1.084 -2.237", "H -1.757 1.281 -2.739", "H 2.379 1.894 0.551", "H 3.118 3.263 0.494", "H -2.588 -1.112 1.337", "H -1.554 -2.193 0.991", "H -1.463 0.571 0.178", "H -2.951 1.343 0.954"], "intermediate 3": ["N 0.377 -1.422 -1.377", "Si 0.607 -0.144 -0.181", "N -1.189 -0.864 0.684", "O -0.115 1.283 -0.404", "N 1.385 -0.495 1.348", "Si 3.065 -0.349 1.679", "F 2.149 0.264 -0.878", "O -0.924 2.446 1.787", "O -2.383 1.533 -1.569", "O -1.495 -0.509 -3.284", "H 1.226 -1.695 -1.870", "H -0.105 -2.270 -1.081", "H -1.172 -1.824 1.041", "H -1.947 -0.813 -0.002", "H -0.606 1.993 0.935", "H 0.814 -0.787 2.137", "H 3.926 -1.244 0.857", "H 3.608 1.029 1.525", "H 3.269 -0.738 3.104", "H -3.055 1.206 -0.955", "H -1.761 2.867 1.546", "H -1.486 1.417 -1.076", "H -1.467 -0.259 1.461", "H -0.803 -0.843 -2.650", "H -1.918 0.219 -2.775"]}, "run_times": ["search by a learned potential (OrbMol-v2) plus a model of solvation (25 atoms): 839 s on 32 vCPUs (AMD EPYC).", "convergence of saddles, with the descents to their ends, by B3LYP-D4 in C-PCM water, in PySCF, 9 runs (25 atoms): 344 to 1,470 s each on 8 vCPUs (AMD EPYC).", "relaxation of the lowest candidates by B3LYP-D4 in C-PCM water, in PySCF, 5 runs (25 atoms): 316 to 405 s each on 8 vCPUs (AMD EPYC, Intel Xeon).", "vibrations by B3LYP-D4 in C-PCM water, in PySCF, 10 runs (15 to 25 atoms): 123 to 790 s each on 16 vCPUs (AMD EPYC, Intel Xeon).", "search by a learned potential (OrbMol-v2) plus a model of solvation, 2 runs (10 to 15 atoms): 139 to 170 s each on 16 vCPUs (AMD EPYC, Intel Xeon).", "relaxation of the lowest candidates by B3LYP-D4 in C-PCM water, in PySCF, 5 runs (2 to 15 atoms): 12 to 186 s each on 4 vCPUs (AMD EPYC, Intel Xeon).", "vibrations by B3LYP-D4 in C-PCM water, in PySCF, 4 runs (2 to 10 atoms): 7 to 106 s each on 4 vCPUs (AMD EPYC, Intel Xeon).", "search by a learned potential (OrbMol-v2) plus a model of solvation, 3 runs (2 to 10 atoms): 11 to 41 s each on 4 vCPUs (AMD EPYC).", "def2-TZVPD single points in PySCF, in four functionals in SMD water, and in ωB97M-V also in C-PCM and a vacuum, 14 runs (2 to 25 atoms): 11 to 843 s each on 4 vCPUs (AMD EPYC, Intel Xeon)."]}